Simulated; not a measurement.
{"formula": "NaClO3", "space_group": "P2_13", "property": "the elastic constants, and the bulk, shear and Young's moduli", "method": {"name": "small strains, starting from the crystal as relaxed in optB86b-vdW", "program": "VASP 6.6.1", "run_in": "optB86b-vdW", "as_run": ["VASP strained the relaxed crystal, in optB86b-vdW."], "in_general": "The cell is strained slightly along each independent direction, its atoms are relaxed, and the elastic constants are read from the stresses, in the ground state's own method and magnetic order. The moduli are Hill's means for a dense polycrystal at 0 K. They say how a perfect crystal gives at first, and nothing of when it yields or breaks. Our DFT code, VASP or ABINIT gives the forces and stresses, and our own scripts fit the constants to them. Outside our DFT code they also relax the atoms, and they correct VASP's stress for its cutoff."}, "notes": ["VASP strained the relaxed crystal, in optB86b-vdW."], "values": {"bulk_modulus_in_GPa": 30, "shear_modulus_in_GPa": 16, "Young's_modulus_in_GPa": 40}, "structure": {"cell": {"a": 6.56}, "sites": [["Na", "4a", 0.0687, 0.0687, 0.0687], ["Cl", "4a", 0.4153, 0.4153, 0.4153], ["O", "12b", 0.0026, 0.2004, 0.4051]], "relaxed_in": "optB86b-vdW", "starting_structure": "a measured one from the Crystallography Open Database"}, "notes_on_the_results": {"notes": ["Elastic constants in GPa (atoms relaxed under strains of about 1%): C₁₁ = 58.1, C₁₂ = 15.9, C₄₄ = 13.0.", "A polycrystal, by Hill's mean: bulk modulus 30.0 GPa, shear modulus 15.8 GPa, Young's modulus 40.3 GPa, Poisson's ratio 0.28."]}, "run_times": {"this_calculation": ["The learned potential PET-OMat, finite-difference Hessian to precondition DFT's relaxation, 3 runs (20 atoms): 10 to 14 s each on 4 vCPUs (Intel Xeon), summing to 36 s.", "VASP, optB86b-vdW relaxation in a fixed cell for the elastic constants, 3 runs (20 atoms, 5×5×5 k-mesh): from 1.8 min (4 steps) to 3.8 min (3 steps) on 32 vCPUs (Intel Xeon), summing to 9.4 min.", "Together these used 5.0 vCPU-hours."]}}